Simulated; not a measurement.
{"material": "amorphous Ge₀.₉La₀.₁O₁.₄₂N₀.₃₅ on GaN", "family": "amorphous insulators on GaN and silicon carbide", "design": {"channel": "GaN", "host": "Ge", "guest": "La", "share": 0.1, "nitrogen": 0.2}, "what": "one cell of amorphous Ge₀.₉La₀.₁O₁.₄₂N₀.₃₅", "formula": "La4Ge36N14O57", "method": "Quenched from the melt with the learned potential PET-MAD, which also gave the vibrations, and relaxed with its cell in r²SCAN (our DFT code). The gap with vibrations is from one snapshot, so its difference from the gap at rest is noisy. A gap is at Γ. It passes over one filled level for every 20 anions, and up to as many empty ones that are spread over fewer than ten atoms. The optical permittivity is from r²SCAN in VASP.", "check_against_measurements": {"summary": "Barriers for holes were compared with 18 photoemission values from three groups, mostly of simple oxides on GaN. A change of insulator within one group's values was 0.63 eV off, against 1.03 eV for predicting no change, but among the metal oxides alone it was hardly better than predicting no change. Barriers for electrons failed the same check (1.6 eV off, no better than no change), and oxynitrides, the interface's own dipole and the other properties are unchecked.", "properties": {"barrier for holes": {"bar": "missed, with an error in a change of 0.63 eV, where 0.5 was allowed and predicting no change gives 1.03", "least_change_taken_as_resolved": "0.65 eV"}}, "failed": {"barrier for electrons": "an error in a change of 1.63 eV, against a bar of 0.50 and 1.60 for predicting no change"}}, "known_limit": "Against 12 measured cases on GaN and SiC, ten of this method's conduction edges were within about 0.8 eV, as often high as low. MgO's was about 3 eV too low, and that of an oxide of Al and Ti 1.5 eV too high. So a change in the barrier for electrons between insulators was no better than predicting none.", "caveats": ["By our own rule, a cell is partly crystallised if its cations' strongest Bragg peak is over half a perfect crystal's. Glassy ones have 0.15 to 0.4 of it, and some lie between.", "The hybrid's gaps of these glasses can miss those of real films by about 2 eV either way. Silica's is 9.9 eV against a measured 8.9 (Afanas'ev and Stesmans, 2000), and MgO's barriers on GaN are 2.3 eV for holes and 0.1 for electrons, against a measured 1.2 and 2.8 (Supardan and colleagues, 2019)."], "quench_ps": 15.3, "partly_crystallised": false, "density_g_cm3": 4.587, "optical_permittivity_zz": 3.359, "gap_ev": {"r2scan": 2.862, "hse06": 3.923, "dielectric_dependent_pbe0": 5.108, "dielectric_dependent_pbe0_with_vibrations": 5.003}, "cations": {"Ge": {"anions_around": 4.194, "median_bond_angstrom": 1.786}, "La": {"anions_around": 7.5, "median_bond_angstrom": 2.535}}, "largest_force_left_ev_angstrom": 0.022, "structure_from_learned_potential": {"lattice_angstrom": [[11.555, 0.0, 0.0], [0.0, 11.555, 0.0], [0.0, 0.0, 11.555]], "sites_fractional": [["Ge", 0.2719, 0.5631, 0.107], ["O", 0.4514, 0.0137, 0.4722], ["O", 0.0362, 0.5275, 0.2312], ["Ge", 0.93, 0.2234, 0.196], ["Ge", 0.357, 0.3394, 0.9887], ["Ge", 0.1133, 0.9602, 0.8702], ["O", 0.5365, 0.5424, 0.9043], ["Ge", 0.7901, 0.7082, 0.3632], ["Ge", 0.145, 0.1995, 0.9858], ["O", 0.8611, 0.0925, 0.2387], ["Ge", 0.5516, 0.3327, 0.3601], ["O", 0.9138, 0.7019, 0.0733], ["O", 0.0566, 0.8904, 0.9957], ["Ge", 0.7426, 0.2576, 0.9381], ["Ge", 0.9847, 0.3852, 0.8743], ["Ge", 0.0094, 0.5823, 0.0898], ["O", 0.05, 0.6345, 0.6292], ["O", 0.544, 0.2387, 0.4828], ["Ge", 0.3427, 0.5826, 0.6031], ["O", 0.9538, 0.4834, 0.9903], ["O", 0.6577, 0.7242, 0.9644], ["O", 0.2665, 0.0499, 0.1585], ["N", 0.1189, 0.3079, 0.8745], ["Ge", 0.8102, 0.079, 0.531], ["O", 0.1455, 0.5201, 0.818], ["O", 0.8867, 0.2675, 0.8965], ["Ge", 0.3127, 0.4585, 0.3724], ["O", 0.9975, 0.0482, 0.8127], ["O", 0.8088, 0.6195, 0.6331], ["N", 0.4718, 0.4657, 0.3731], ["O", 0.8463, 0.3438, 0.1439], ["O", 0.7926, 0.9969, 0.6661], ["N", 0.2785, 0.6788, 0.7075], ["O", 0.531, 0.0939, 0.7229], ["Ge", 0.9579, 0.5395, 0.3592], ["Ge", 0.3021, 0.0279, 0.4967], ["O", 0.6344, 0.4799, 0.6697], ["O", 0.3516, 0.3108, 0.8379], ["N", 0.7916, 0.848, 0.2904], ["O", 0.417, 0.6997, 0.3216], ["Ge", 0.2278, 0.3947, 0.777], ["O", 0.2589, 0.5563, 0.4752], ["O", 0.0454, 0.9249, 0.2506], ["N", 0.8367, 0.8649, 0.8792], ["La", 0.5758, 0.9155, 0.6384], ["Ge", 0.5128, 0.6213, 0.4026], ["O", 0.1475, 0.6381, 0.0646], ["O", 0.2875, 0.1508, 0.5854], ["La", 0.4615, 0.7301, 0.8938], ["O", 0.9902, 0.6796, 0.8531], ["Ge", 0.3383, 0.0194, 0.0276], ["O", 0.5929, 0.9279, 0.8684], ["O", 0.3831, 0.8727, 0.0403], ["Ge", 0.6592, 0.894, 0.2134], ["N", 0.9552, 0.4498, 0.4872], ["O", 0.9331, 0.6832, 0.4118], ["Ge", 0.6387, 0.6183, 0.6039], ["N", 0.1486, 0.8405, 0.778], ["O", 0.6715, 0.0332, 0.4755], ["N", 0.4905, 0.3448, 0.0656], ["O", 0.7461, 0.0928, 0.8812], ["N", 0.8167, 0.2303, 0.5394], ["O", 0.3573, 0.4517, 0.6819], ["Ge", 0.5868, 0.4556, 0.0136], ["N", 0.4754, 0.1014, 0.0032], ["O", 0.263, 0.8944, 0.5525], ["O", 0.8208, 0.5607, 0.278], ["O", 0.2703, 0.8296, 0.2472], ["O", 0.3018, 0.4802, 0.9853], ["Ge", 0.5727, 0.0892, 0.8687], ["Ge", 0.9557, 0.7888, 0.9529], ["Ge", 0.5548, 0.0966, 0.3884], ["Ge", 0.5423, 0.1998, 0.1121], ["N", 0.6641, 0.6625, 0.4422], ["O", 0.6316, 0.7234, 0.7186], ["Ge", 0.1946, 0.9591, 0.2554], ["Ge", 0.4058, 0.7827, 0.1885], ["O", 0.699, 0.369, 0.3416], ["Ge", 0.7509, 0.4352, 0.2175], ["O", 0.9128, 0.991, 0.4563], ["Ge", 0.9409, 0.2879, 0.4714], ["O", 0.2638, 0.4806, 0.2312], ["O", 0.2634, 0.2527, 0.0672], ["O", 0.9167, 0.453, 0.7514], ["Ge", 0.9102, 0.9634, 0.3075], ["La", 0.758, 0.5927, 0.8369], ["O", 0.3857, 0.6614, 0.0931], ["Ge", 0.9363, 0.5369, 0.6205], ["O", 0.7205, 0.4148, 0.9479], ["N", 0.5207, 0.2058, 0.27], ["O", 0.2677, 0.32, 0.4139], ["O", 0.5648, 0.991, 0.2739], ["O", 0.6911, 0.2056, 0.0748], ["O", 0.6457, 0.5129, 0.1432], ["O", 0.0625, 0.2023, 0.5067], ["Ge", 0.7016, 0.8663, 0.9582], ["O", 0.5612, 0.7858, 0.1751], ["O", 0.2122, 0.0453, 0.3788], ["O", 0.0312, 0.1847, 0.09], ["Ge", 0.2776, 0.8355, 0.6909], ["Ge", 0.1955, 0.2626, 0.5354], ["Ge", 0.8529, 0.0069, 0.8075], ["O", 0.9738, 0.2967, 0.32], ["O", 0.6079, 0.2479, 0.8589], ["O", 0.1593, 0.3571, 0.6455], ["La", 0.5216, 0.3149, 0.6813], ["O", 0.4095, 0.8777, 0.7493], ["N", 0.2164, 0.0643, 0.9268], ["N", 0.4797, 0.6425, 0.5557], ["O", 0.7152, 0.9479, 0.0835], ["Ge", 0.1215, 0.666, 0.7614]]}, "structure_after_r2scan": {"lattice_angstrom": [[11.606, 0.141, 0.192], [0.141, 11.575, 0.086], [0.192, 0.086, 11.533]], "sites_fractional": [["Ge", 0.2694, 0.5689, 0.109], ["O", 0.4525, 0.0145, 0.4768], ["O", 0.0342, 0.5178, 0.2217], ["Ge", 0.9273, 0.2224, 0.1974], ["Ge", 0.3548, 0.3429, 0.9904], ["Ge", 0.1134, 0.9612, 0.8747], ["O", 0.5367, 0.5452, 0.9078], ["Ge", 0.7923, 0.7055, 0.3583], ["Ge", 0.1463, 0.2, 0.9878], ["O", 0.8582, 0.0925, 0.2398], ["Ge", 0.5505, 0.3314, 0.3584], ["O", 0.9101, 0.7012, 0.0738], ["O", 0.0473, 0.8925, 0.9984], ["Ge", 0.7427, 0.2558, 0.9369], ["Ge", 0.9835, 0.3837, 0.8734], ["Ge", 0.0081, 0.581, 0.0834], ["O", 0.0519, 0.6363, 0.6295], ["O", 0.5432, 0.2382, 0.4833], ["Ge", 0.3439, 0.5808, 0.6021], ["O", 0.9513, 0.4831, 0.9884], ["O", 0.656, 0.725, 0.9617], ["O", 0.2688, 0.0517, 0.1616], ["N", 0.1193, 0.3072, 0.875], ["Ge", 0.8103, 0.08, 0.5308], ["O", 0.1468, 0.5183, 0.8166], ["O", 0.8875, 0.2667, 0.8954], ["Ge", 0.3141, 0.4631, 0.3731], ["O", 0.9987, 0.0476, 0.8106], ["O", 0.8103, 0.6201, 0.6294], ["N", 0.472, 0.4661, 0.3692], ["O", 0.8437, 0.3398, 0.1397], ["O", 0.7931, 0.9975, 0.667], ["N", 0.2781, 0.678, 0.7058], ["O", 0.5322, 0.099, 0.7252], ["Ge", 0.9572, 0.5314, 0.3525], ["Ge", 0.3019, 0.0275, 0.4978], ["O", 0.639, 0.4808, 0.6734], ["O", 0.3525, 0.3128, 0.8402], ["N", 0.7926, 0.8481, 0.2895], ["O", 0.4183, 0.6981, 0.3241], ["Ge", 0.2277, 0.3914, 0.7754], ["O", 0.2604, 0.56, 0.4772], ["O", 0.0485, 0.9276, 0.2529], ["N", 0.8365, 0.8646, 0.8762], ["La", 0.5794, 0.9204, 0.6404], ["Ge", 0.5165, 0.6184, 0.401], ["O", 0.1445, 0.6419, 0.0633], ["O", 0.2832, 0.1495, 0.5852], ["La", 0.4613, 0.7317, 0.893], ["O", 0.9935, 0.68, 0.8558], ["Ge", 0.3398, 0.0205, 0.0286], ["O", 0.5938, 0.9317, 0.8666], ["O", 0.3887, 0.8742, 0.0411], ["Ge", 0.6597, 0.8928, 0.2141], ["N", 0.9586, 0.4492, 0.4865], ["O", 0.9343, 0.6767, 0.4016], ["Ge", 0.6388, 0.6176, 0.6019], ["N", 0.1536, 0.8402, 0.7857], ["O", 0.6737, 0.0362, 0.4759], ["N", 0.4859, 0.3457, 0.0669], ["O", 0.7477, 0.0944, 0.8808], ["N", 0.8179, 0.2299, 0.5453], ["O", 0.3562, 0.4462, 0.6767], ["Ge", 0.5841, 0.4548, 0.0165], ["N", 0.4747, 0.1041, 0.0046], ["O", 0.2637, 0.8937, 0.553], ["O", 0.8199, 0.5556, 0.2752], ["O", 0.2716, 0.8299, 0.2492], ["O", 0.3009, 0.485, 0.9882], ["Ge", 0.5742, 0.093, 0.8699], ["Ge", 0.953, 0.79, 0.9531], ["Ge", 0.5556, 0.0971, 0.3906], ["Ge", 0.539, 0.2, 0.1131], ["N", 0.665, 0.6613, 0.439], ["O", 0.6277, 0.7236, 0.7151], ["Ge", 0.1957, 0.9604, 0.2591], ["Ge", 0.4084, 0.7816, 0.1911], ["O", 0.6977, 0.366, 0.3418], ["Ge", 0.75, 0.4333, 0.2163], ["O", 0.9111, 0.9881, 0.4548], ["Ge", 0.94, 0.2888, 0.474], ["O", 0.2605, 0.488, 0.2355], ["O", 0.2601, 0.2549, 0.0676], ["O", 0.9189, 0.4547, 0.7508], ["Ge", 0.9089, 0.9618, 0.3062], ["La", 0.7551, 0.5907, 0.834], ["O", 0.3844, 0.6634, 0.0957], ["Ge", 0.9411, 0.5393, 0.6182], ["O", 0.7183, 0.4128, 0.9477], ["N", 0.5207, 0.2055, 0.2716], ["O", 0.2707, 0.3236, 0.4136], ["O", 0.5661, 0.9901, 0.2786], ["O", 0.6879, 0.2049, 0.0748], ["O", 0.6422, 0.5097, 0.1447], ["O", 0.0649, 0.2055, 0.5036], ["Ge", 0.6996, 0.8659, 0.9558], ["O", 0.5636, 0.7858, 0.1782], ["O", 0.2141, 0.0453, 0.3809], ["O", 0.0324, 0.1821, 0.0932], ["Ge", 0.2791, 0.8346, 0.6915], ["Ge", 0.1949, 0.2645, 0.5342], ["Ge", 0.8555, 0.0069, 0.8055], ["O", 0.9645, 0.2988, 0.3194], ["O", 0.6096, 0.2499, 0.8588], ["O", 0.1578, 0.3565, 0.6463], ["La", 0.527, 0.3169, 0.681], ["O", 0.4098, 0.8764, 0.7455], ["N", 0.2155, 0.0621, 0.9316], ["N", 0.4822, 0.6345, 0.5548], ["O", 0.7134, 0.9456, 0.0808], ["Ge", 0.1226, 0.6646, 0.7612]]}, "run_times": ["r²SCAN and HSE06 on the channel's crystal in our DFT code (4 atoms): 11 s on 16 vCPUs (Intel Xeon).", "melt, quench and vibrations of the glass with PET-MAD, 6 runs (111 atoms): 2,369 to 2,764 s each on 4 vCPUs (AMD EPYC).", "r²SCAN relaxation of the glass in our DFT code, 6 runs (111 atoms): 261 to 869 s each on 16 vCPUs (AMD EPYC, Intel Xeon).", "levels of the glass in our DFT code, once with HSE06 and twice with dielectric-dependent PBE0, 6 runs (111 atoms): 520 to 758 s each on 16 vCPUs (AMD EPYC, Intel Xeon).", "melt and quench of the insulator on the channel with PET-MAD, 10 runs (290 atoms): 1,099 to 2,039 s each on 16 vCPUs (AMD EPYC).", "r²SCAN relaxation of the stack in our DFT code, 10 runs (380 atoms): 411 to 968 s each on 16 vCPUs (AMD EPYC, Intel Xeon)."]}